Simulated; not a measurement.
{"formula": "BaPtAu3", "space_group": "P6_3/mmc", "property": "Bader charges", "method": {"name": "r²SCAN, with Bader's analysis of the density", "program": "our DFT code", "known_error": "In our tests on over 100 crystals, our DFT code's and VASP's mean charges of an element differed by 0.01 e in the median, and by about 0.3 e at most, in perchlorates, where our DFT code's match a calculation with all the electrons."}, "notes": ["A Bader charge is not an oxidation state: in a salt it's usually smaller, and in an alloy it also counts how the atoms share the space.", "Our own script averages the atoms' charges, and gives any maximum of the density on a bond between two like atoms of a non-metal or metalloid to those atoms.", "Electrons between the atoms, as in an electride, count as an atom's unless the density has a maximum there.", "The values leave out spin–orbit coupling."], "structure": {"cell": {"a": 6.725, "c": 5.926}, "sites": [["Ba", "2c", "1/3", "2/3", 0.25], ["Pt", "2a", 0, 0, 0], ["Au", "6h", 0.8038, 0.6076, 0.25]], "relaxed_in": "r²SCAN", "starting_structure": "a calculated one from the Alexandria database"}, "values": {"mean_charges_e": {"Ba": 1.42, "Pt": -0.23, "Au": -0.4}, "mean_basin_volumes_Å3": {"Ba": 23.9, "Pt": 19.8, "Au": 24.1}}, "ground_state": {"method": "r²SCAN", "program": "our DFT code", "energy_above_hull_meV_per_atom": 60, "magnetic_order": "none"}, "run_times": {"this_property": ["Our DFT code, r²SCAN single point with Bader charges (10 atoms, 576 k-points): 48 s on 4 vCPUs (Intel Xeon)."]}}